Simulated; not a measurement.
{"film": "amorphous In–Ga–Zn oxide (In:Ga:Zn = 1:3:6)", "defect": "an oxygen vacancy", "method": "Plane-wave PAW DFT in VASP 6.6.1, with the potentials In_d, Ga_d_GW, Zn, O and H, at 450 eV, in a periodic amorphous cell of about 72 metal atoms, made self-consistent at the one k-point (¼, ¼, ¼). Each run begins with a rough one in PBEsol, which in a charged cell gives a BRMIX warning, as it starts from neutral atoms. Every run is a single point at a structure that r²SCAN relaxed in our DFT code, in a cell that a learned potential had quenched. A defect's structure is a minimum from a search about one site. It needn't be the lowest there, nor its charge the stable one. The cell has one defect for about 100 O, and a uniform background cancels any charge. Its O are matched to the perfect film's by the least movement, which also names any vacant site, and a distance from the defect is from the nearest of that site and its H. r²SCAN and LAK are meta-GGAs, and HSE06 is a screened hybrid. A hyperfine coupling, as ESR or ENDOR sees it, is between the cell's one unpaired electron and a nucleus, with the atoms at rest, scalar relativity and no spin–orbit coupling. It has an isotropic (Fermi contact) part and a dipolar one, and its principal values include both. The core's polarisation is included for O, and left out for the metals. The nuclear g-factors are 5.586 for ¹H, −0.758 for ¹⁷O, 1.231 for ¹¹⁵In, 1.344 for ⁶⁹Ga and 0.350 for ⁶⁷Zn, from PySCF's table. An atom's spin is that within its own sphere, so the atoms' spins add up to less than one, and H's small sphere holds only about 37% of a neutral H atom's. The spread is the share of the atoms over which the spin lies, by the participation ratio of their spins' sizes. The pattern's standard deviation is that in field of all the ESR lines together, resolved splittings included, from the couplings of all the cell's In, Ga and H, taken as those isotopes, over all directions, at a g of 2 and in a much greater field. It isn't one line's width, and where one nucleus gives most of it, ESR may see separate lines. In, Ga and Zn count as bonded to O within 2.65, 2.35 and 2.5 Å, and to H within 2.45, 2.2 and 2.25, and H to O within 1.3.", "film's_making": "The film is modelled by 8 cubic, periodic and stoichiometric cells of 154 atoms, with no surface and no hydrogen of their own. A learned potential cooled each from a melt, at 10 K/ps from 1,900 to 700 K, at no pressure. r²SCAN relaxed the cells to zero pressure, though a cube keeps a shear stress of about 1 GPa, and aged them: it put a vacancy (neutral, and +2) or a proton at each O, or a hydride beside each metal atom, relaxed, undid that and relaxed again, and kept any form that was over 0.04 eV lower with no O–O or metal–metal bond. A wider search can still find lower ones. A sputtered or ALD film isn't made so, and its structure may differ.", "known_errors": "Such a form is almost never the stable one, and many sites have none. Of about 2,100, 99% lay over the mean of the two neighbouring charges in HSE06, and a neutral H atom by 1.7 to 3.2 eV. In eight small radicals in r²SCAN, each element's largest principal values were on average within 3% of those of PySCF with all electrons. In another, whose spin lies in a p orbital of O, r²SCAN's isotropic part there was 50% too large, and HSE06's 4%. At a Zn with spin in its d shell, the core's term that is left out can exceed the isotropic coupling. In six defects' cells in r²SCAN, four k-points moved the largest isotropic coupling by at most 3%, though in three the gap closed, so a larger cell, which wasn't tried, might not hold the electron so. LAK's and HSE06's values are at r²SCAN's structure, and would differ at their own. No second code has repeated a film.", "lab_check": "Against the largest principal values at ten nuclei, of interstitial Zn in ZnSe, H in CaF₂, muonium in MgO and the radicals ZnH, GaO and InO, HSE06's median miss was 5%, with eight within 30%, which passes our bars of 15% and three quarters. r²SCAN's was 5%, and LAK's 6%. But the only Ga and In among them, in GaO and InO, were 46 and 68% too small in HSE06, 30 and 44% in r²SCAN, and 10 and 12% in LAK. We found no measured coupling of a vacancy, or in a film.", "series": "Hyperfine couplings: oxygen vacancies in amorphous In–Ga–Zn oxide (In:Ga:Zn = 1:3:6)", "cell": {"name": "cell 5, site 106", "atoms_with_no_defect": "In7 Ga21 Zn42 O84", "side_Å": 12.36, "film's_density_g/cm³": 5.44}, "charge": "+1", "metals_about_the_vacant_site_in_the_perfect_film": "GaZn3", "electrons": "one more than O²⁻, OH⁻, H⁻ and H₂ need", "spin's_spread": {"r²SCAN": 0.047, "LAK": 0.046, "HSE06": 0.041}, "atom_with_the_most_spin_in_its_sphere": {"r²SCAN": "Ga 24", "LAK": "Ga 24", "HSE06": "Ga 24"}, "nuclei,_which_are_any_H_and_the_atoms_with_the_most_spin_or_contact_density": [{"nucleus": "⁶⁹Ga of atom 24", "neighbours": "O at 1.83, 1.83 and 1.90 Å; nearest metal Zn at 2.79 Å", "from_the_defect_Å": 1.55, "in_the_perfect_film": "O at 1.83, 1.83, 1.85 and 1.91 Å; nearest metal Zn at 2.87 Å", "moved_from_there_Å": 0.46, "spin_in_s,_p_and_d": {"r²SCAN": "0.086 0.112 0.008", "LAK": "0.089 0.113 0.007", "HSE06": "0.091 0.117 0.010"}, "isotropic_coupling_MHz": {"r²SCAN": 1636, "LAK": 1707, "HSE06": 1700}, "principal_values_MHz": {"r²SCAN": [1563, 1563, 1781], "LAK": [1629, 1630, 1862], "HSE06": [1623, 1623, 1853]}}, {"nucleus": "⁶⁷Zn of atom 28", "neighbours": "O at 1.90, 1.97 and 1.98 Å; nearest metal Ga at 2.79 Å", "from_the_defect_Å": 1.99, "in_the_perfect_film": "O at 1.93, 1.94, 2.01 and 2.02 Å; nearest metal In at 3.07 Å", "moved_from_there_Å": 0.14, "spin_in_s,_p_and_d": {"r²SCAN": "0.018 0.031 0.025", "LAK": "0.016 0.032 0.024", "HSE06": "0.020 0.033 0.021"}, "isotropic_coupling_MHz": {"r²SCAN": 76.8, "LAK": 67.0, "HSE06": 83.9}, "principal_values_MHz": {"r²SCAN": [65.5, 73.6, 91.4], "LAK": [55.3, 63.1, 82.7], "HSE06": [73.0, 79.9, 98.7]}}, {"nucleus": "¹⁷O of atom 92", "neighbours_(and_how_many_O_each_metal_has)": "Zn at 1.90 Å (3 O), Ga at 1.92 Å (4 O), Zn at 2.02 Å (4 O)", "from_the_defect_Å": 2.32, "in_the_perfect_film": "Ga at 1.83 Å (4 O), Zn at 1.93 Å (4 O), Zn at 1.98 Å (5 O)", "moved_from_there_Å": 0.65, "spin_in_s,_p_and_d": {"r²SCAN": "0.006 0.055 0.000", "LAK": "0.006 0.057 0.000", "HSE06": "0.006 0.051 0.000"}, "isotropic_coupling_MHz": {"r²SCAN": -49.3, "LAK": -51.1, "HSE06": -49.4}, "principal_values_MHz": {"r²SCAN": [-38.5, -38.8, -70.6], "LAK": [-40.7, -41.0, -71.4], "HSE06": [-38.8, -39.2, -70.0]}}, {"nucleus": "¹⁷O of atom 118", "neighbours_(and_how_many_O_each_metal_has)": "Ga at 1.90 Å (3 O), Zn at 2.00 Å (4 O), Zn at 2.04 Å (5 O), Zn at 2.04 Å (4 O)", "from_the_defect_Å": 2.76, "in_the_perfect_film": "Ga at 1.91 Å (4 O), Zn at 1.99 Å (4 O), Zn at 2.02 Å (4 O), Zn at 2.07 Å (5 O)", "moved_from_there_Å": 0.16, "spin_in_s,_p_and_d": {"r²SCAN": "0.005 0.046 0.000", "LAK": "0.005 0.050 0.000", "HSE06": "0.005 0.045 0.000"}, "isotropic_coupling_MHz": {"r²SCAN": -44.5, "LAK": -45.9, "HSE06": -44.5}, "principal_values_MHz": {"r²SCAN": [-35.0, -35.2, -63.3], "LAK": [-36.4, -36.7, -64.6], "HSE06": [-34.9, -35.2, -63.5]}}, {"nucleus": "⁶⁹Ga of atom 14", "neighbours": "O at 1.92, 1.92, 1.94, 1.95 and 1.97 Å; nearest metal Ga at 2.84 Å", "from_the_defect_Å": 4.21, "in_the_perfect_film": "O at 1.89, 1.91, 1.93, 1.96 and 1.97 Å; nearest metal Ga at 2.86 Å", "moved_from_there_Å": 0.49, "spin_in_s,_p_and_d": {"r²SCAN": "0.002 0.002 0.002", "LAK": "0.002 0.003 0.002", "HSE06": "0.002 0.002 0.002"}, "isotropic_coupling_MHz": {"r²SCAN": 46.5, "LAK": 43.7, "HSE06": 42.3}, "principal_values_MHz": {"r²SCAN": [43.8, 44.6, 51.3], "LAK": [40.8, 41.5, 48.9], "HSE06": [39.6, 40.2, 46.9]}}, {"nucleus": "⁶⁷Zn of atom 29", "neighbours": "O at 1.95, 2.00, 2.02 and 2.10 Å; nearest metal Ga at 2.61 Å", "from_the_defect_Å": 1.98, "in_the_perfect_film": "O at 1.94, 2.00, 2.02 and 2.03 Å; nearest metal Ga at 2.74 Å", "moved_from_there_Å": 0.16, "spin_in_s,_p_and_d": {"r²SCAN": "-0.002 -0.001 0.004", "LAK": "-0.002 -0.001 0.004", "HSE06": "-0.002 0.000 0.004"}, "isotropic_coupling_MHz": {"r²SCAN": -9.0, "LAK": -10.2, "HSE06": -7.5}, "principal_values_MHz": {"r²SCAN": [-7.6, -9.3, -10.1], "LAK": [-8.7, -10.5, -11.3], "HSE06": [-6.1, -7.9, -8.6]}}], "ESR_pattern's_standard_deviation_mT": {"whole": {"r²SCAN": 65.6, "LAK": 68.4, "HSE06": 68.1}, "without_the_nucleus_that_adds_most": {"r²SCAN": 3.8, "LAK": 3.0, "HSE06": 3.3}}, "run_times": ["r²SCAN single point with spin, and hyperfine couplings, in VASP (153 atoms): 1,707 s on 16 vCPUs (AMD EPYC).", "LAK single point with spin, and hyperfine couplings, in VASP (153 atoms): 2,018 s on 16 vCPUs (AMD EPYC).", "HSE06 single point with spin, and hyperfine couplings, in VASP (153 atoms): 3,484 s on 32 vCPUs (Intel Xeon)."]}